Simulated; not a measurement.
{"subject": "Diffusion of one Ru adatom on Mo(110) under 1.5% of biaxial tension", "series": ["Adatoms on Mo(110) under 1.5% of biaxial tension, in which the adatom changes", "Ru adatoms on Mo(110), under strain, in which the biaxial strain changes"], "substrate": "The cell has Mo₆₄ and one adatom, in 11.05 × 11.05 Å at 109°, and is 22.2 Å high. It was cut from the bcc crystal (a = 3.143 Å in r²SCAN+rVV10), with close-packed rows along x, and its lowest 32 atoms are held. The clean slab was relaxed in each semilocal method, also from one random shake, which found nothing lower by over 0.02 eV. No other reconstruction was tried, whatever the real face does.", "method": {"r²SCAN+rVV10": "Plane-wave PAW in the DFT code, with a cutoff of 450 eV (the middle of a smooth one), 3 × 3 k-points centred on Γ, Gaussian smearing of 0.15 eV extrapolated to zero, and a dipole correction. Spin is collinear, with a free moment. Each site and saddle is converged to 0.03 eV/Å on DFT's own forces, and each saddle's DFT curvature along its path is negative or nearly zero, unless a doubt says otherwise. Forces had an SCF tolerance of 1e-6 eV an atom, which is looser than the default. Each energy had the default, and the program's search for lower electronic states.", "PBEsol": "Converged in the same way at its own lattice constant (-0.4%), with a cutoff of 420 eV. Its points began at r²SCAN+rVV10's, and it had no search of its own for other sites or paths.", "RPBE": "Converged in the same way at its own lattice constant (+1.0%), with a cutoff of 420 eV. Its points began at r²SCAN+rVV10's, and it had no search of its own for other sites or paths.", "search": "The learned potential PET-MAD-S v1.6.0 and then PET-OMAD-S v1.0.0, corrected to this case's 15 r²SCAN+rVV10 points, proposed the structures. From 6 unlike places it found 1 site and traced 2 paths between sites, and 1 exchange with one surface atom, of which DFT followed the lowest if it came within about 0.6 eV of the hops. Every energy here is DFT's, but which sites a saddle joins, and the stability of each point in other directions, rest on that corrected potential. An exchange that DFT didn't follow can still end far below the adatom's lowest site.", "left_out": "The energies have no zero-point or thermal part, and no spin–orbit coupling. The cell is neutral, and the surface has no defects but those named."}, "known_errors": ["No measurement on a strained, capped, alloyed or partly covered metal was compared. Against 87 measured barriers on flat faces, mostly of metals, r²SCAN+rVV10's median error is 26% (0.08 eV), more often too high than too low, which misses our mark of 20%. Between cases that share an adatom or a substrate and differ by over 0.1 eV, it has the right order in 169 of 186 pairs, with a mean error of 47% of the mean difference. The measurements have errors too, and those of different laboratories sometimes differ severalfold. On the 67 that all three have, the median errors are 25% in r²SCAN+rVV10, 26% in PBEsol and 19% in RPBE.", "Against 26 measured adsorption energies of metal atoms, nearly all on metals, r²SCAN+rVV10's median error is 26% (0.53 eV; always guessing the measured median gives 15%), and it binds too strongly in 21. That misses our mark of 10%.", "A harder search from other starts, begun on another potential, was made for 24 random cases of this sort. It changed none of 31 barriers by over 0.03 eV, and 2 more had a value in only one of the searches. Rearranged structures are only met by chance, and it met one over 0.1 eV below the usual search's lowest in 1 of those cases. In one its lowest site was 1.6 eV (20%) higher.", "In 15 random cases on flat metals, two more layers with a finer k-mesh and more vacuum changed barriers by a mean of 0.01 eV (2% of their mean size) and at most 0.03 eV, and adsorption energies by a mean of 0.04 eV (1% or less of their mean size) and at most 0.14 eV. In 1 case the larger cell gave no barrier. In one more the two cells' lowest sites were unlike structures, 2.8 eV apart.", "In 11 random cases on flat metals, a wider cell changed barriers by a mean of 0.01 eV (3% of their mean size) and at most 0.07 eV, and adsorption energies by a mean of 0.04 eV (1% of their mean size) and at most 0.11 eV. In one more the two cells' lowest sites were unlike structures, 1.1 eV apart."], "meanings": "An adsorption energy is from the clean slab and the free atom, and is negative where the atom binds. A barrier for hopping is the highest saddle on the lowest route that was found from the adatom's lowest site to a copy of it, less that site's energy. A structure counts as rearranged, and not as a site, if an atom of the slab has left its place, or if the adatom lies over 2 Å below where it would touch the slab from above (by covalent radii).", "energies_eV": {"barrier for hopping, in the easiest direction": {"r²SCAN+rVV10": 0.712, "PBEsol": 0.728, "RPBE": 0.667}, "adsorption energy": {"r²SCAN+rVV10": -6.248, "PBEsol": -7.24, "RPBE": -5.798}}, "agreement_between_methods": ["The barrier for hopping spans 0.061 eV among these 3 methods, or 9% of their mean size.", "The adsorption energy spans 1.442 eV among these 3 methods, or 22% of their mean size.", "They agree on the sign of each energy that more than one of them gives."], "rates_per_second": {"about": "At 25, 100, 250 and 400 °C, for crossing one copy of that saddle from the site that its barrier counts from, by transition-state theory with no tunnelling or recrossing. Every method takes r²SCAN+rVV10's prefactors, which treat the adatom alone, on a held slab, as a quantum harmonic oscillator. The prefactors haven't been checked against measurements, and an error of 0.1 eV in a barrier changes a rate 49-fold at 25 °C and 5.6-fold at 400 °C.", "hopping, in the easiest direction": {"prefactor": "1.8e12, 1.8e12, 1.8e12, 1.8e12 (from vibrations of 1.8, 3.4 and 6.7 THz at the site, and 3.6 and 6.5 THz across the saddle)", "r²SCAN+rVV10": "1.7e0, 4.4e2, 2.5e5, 8.4e6", "PBEsol": "9.0e-1, 2.7e2, 1.8e5, 6.4e6", "RPBE": "9.7e0, 1.8e3, 6.8e5, 1.8e7", "fastest_over_slowest": "11, 6.7, 3.9, 2.9"}}, "routes_in_r²SCAN+rVV10": {"barrier for hopping, in the easiest direction": "Routes of this height span the whole plane. On the corrected potential one of them has 1 move, of 2.8 Å, and advances by (0.9, -2.6) Å."}, "sites_and_saddles_in_r²SCAN+rVV10": {"lowest site": {"place": "a long bridge (the lattice's own site)", "nearest_neighbours_A": "2 Mo at 2.37, 2 Mo at 2.81", "height_over_the_clean_slab's_outermost_atom_A": 1.76, "most_displaced_atom_of_the_slab": "Mo, by 0.07 Å", "adatom's_Bader_charge_e": -0.63, "adatom's_Hirshfeld_moment_muB": 0.0, "change_in_the_work_function_eV": -0.25, "atoms_around_the_adatom_A": "Ru 0.00 0.00 0.00; Mo -0.95 -1.34 -1.71; Mo 0.95 1.34 -1.71; Mo 1.83 -1.30 -1.69; Mo -1.83 1.30 -1.69; Mo 0.00 0.00 -3.86"}, "saddle of the hop": {"energy_over_the_lowest_site_eV": 0.712, "place": "a short bridge", "nearest_neighbours_A": "2 Mo at 2.32", "height_over_the_clean_slab's_outermost_atom_A": 1.78, "most_displaced_atom_of_the_slab": "Mo, by 0.12 Å", "adatom's_Bader_charge_e": -0.57, "adatom's_Hirshfeld_moment_muB": 0.36, "cell's_moment_muB": 0.37, "change_in_the_work_function_eV": -0.2, "adatom's_rough_share_of_the_motion_along_the_path": 0.95, "atoms_around_the_adatom_A": "Ru 0.00 0.00 0.00; Mo 1.50 0.02 -1.76; Mo -1.50 -0.02 -1.76; Mo -0.44 -2.56 -1.72; Mo 0.44 2.56 -1.72; Mo 2.32 -2.59 -1.75; Mo -2.32 2.59 -1.75; Mo 0.45 -1.31 -3.88; Mo -0.45 1.31 -3.88"}}, "clean_surface": {"work_function_eV": {"r²SCAN+rVV10": 4.68, "PBEsol": 4.66, "RPBE": 4.38}, "top_layer's_d_band_centre_from_the_Fermi_level_eV": {"r²SCAN+rVV10": {"Mo": -0.2}}}, "free_atom": {"moment_muB": {"r²SCAN+rVV10": 4.0, "PBEsol": 4.0, "RPBE": 4.0}}, "run_times": ["r²SCAN+rVV10 relaxation of a bulk metal in the DFT code (1 atoms): 9 s on 8 vCPUs (AMD EPYC).", "r²SCAN+rVV10 relaxation of a clean slab (64 atoms): 435 s on 16 vCPUs (AMD EPYC).", "search for sites and paths on the learned potential PET-MAD-S v1.6.0 (65 atoms): 188 s on 8 vCPUs (AMD EPYC).", "r²SCAN+rVV10 single points that steer the search in the DFT code, 3 runs (65 atoms): 272 to 533 s each on 16 vCPUs (AMD EPYC, Intel Xeon).", "search for sites and paths on the learned potential PET-OMAD-S v1.0.0, corrected to the DFT points so far, 3 runs (65 atoms): 91 to 293 s each on 8 vCPUs (AMD EPYC, Intel Xeon).", "r²SCAN+rVV10 points that settle a minimum, and its search for lower states, in the DFT code (65 atoms): 799 s on 16 vCPUs (AMD EPYC).", "r²SCAN+rVV10 points that settle a saddle, and its search for lower states, in the DFT code (65 atoms): 1,258 s on 16 vCPUs (Intel Xeon).", "r²SCAN+rVV10 single point of a clean slab, with the search for lower states, in the DFT code (64 atoms): 434 s on 16 vCPUs (AMD EPYC).", "r²SCAN+rVV10 states of a free atom in the DFT code (1 atoms): 40 s on 8 vCPUs (AMD EPYC).", "r²SCAN+rVV10 single points for the adatom's vibrations in the DFT code, 2 runs (65 atoms): 254 to 1,678 s each on 16 vCPUs (Intel Xeon).", "PBEsol relaxation of a bulk metal in the DFT code (1 atoms): 7 s on 8 vCPUs (AMD EPYC).", "PBEsol relaxation of a clean slab, 2 runs (64 atoms): 27 to 379 s each on 16 vCPUs (AMD EPYC).", "PBEsol single point of a clean slab, with the search for lower states, in the DFT code (64 atoms): 327 s on 16 vCPUs (AMD EPYC).", "PBEsol states of a free atom in the DFT code (1 atoms): 14 s on 8 vCPUs (AMD EPYC).", "PBEsol points that settle a minimum, and its search for lower states, in the DFT code (65 atoms): 392 s on 16 vCPUs (Intel Xeon 6975P-C).", "PBEsol points that settle a saddle, and its search for lower states, in the DFT code (65 atoms): 314 s on 16 vCPUs (AMD EPYC).", "RPBE relaxation of a bulk metal in the DFT code (1 atoms): 7 s on 8 vCPUs (AMD EPYC).", "RPBE relaxation of a clean slab, 2 runs (64 atoms): 21 to 336 s each on 16 vCPUs (AMD EPYC).", "RPBE single point of a clean slab, with the search for lower states, in the DFT code (64 atoms): 323 s on 16 vCPUs (AMD EPYC).", "RPBE states of a free atom in the DFT code (1 atoms): 16 s on 8 vCPUs (AMD EPYC).", "RPBE points that settle a minimum, and its search for lower states, in the DFT code (65 atoms): 557 s on 16 vCPUs (Intel Xeon).", "RPBE points that settle a saddle, and its search for lower states, in the DFT code (65 atoms): 551 s on 16 vCPUs (Intel Xeon 6975P-C)."]}